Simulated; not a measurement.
{"formula": "KIn(SO4)2", "space_group": "C2/m", "property": "band gap", "method": {"name": "HSE06, without phonons or spin–orbit coupling, but for the values that name the coupling", "program": "dft"}, "notes": ["Coordinates of k are in the reciprocal axes of the conventional cell."], "structure": {"cell": {"a": 8.274, "b": 5.314, "c": 8.018, "beta": 95.08}, "sites": [["K", "2a", 0, 0, 0], ["In", "2c", 0, 0, 0.5], ["S", "4i", 0.3755, 0, 0.7079], ["O", "4i", 0.255, 0, 0.5597], ["O", "4i", 0.3063, 0, 0.8671], ["O", "8j", 0.0193, 0.2726, 0.3045]], "relaxed_in": "r²SCAN", "starting_structure": "a calculated one from the Open Quantum Materials Database"}, "values": {"band_gap_eV": 6.01, "gap_type": "indirect", "valence_top_at": "zone-boundary point k = (1, 0, 0)", "conduction_bottom_at": "Γ", "least_direct_gap_eV": 6.16, "least_direct_gap_at": "Γ", "band_gap_with_spin_orbit_eV": 6.01}, "ground_state": {"method": "r²SCAN", "program": "dft", "energy_above_hull_meV_per_atom": 0, "band_gap_eV": 4.81, "magnetic_order": "none"}, "notes_on_the_results": {"notes": ["Spin–orbit coupling doesn't change the gap in r²SCAN on this structure, and so is taken not to change HSE06's."], "on_the_method": {"known_error": "In our tests on 19 crystals other than halides to which it gave over 6 eV, HSE06 missed the measured gap, mostly an edge of absorption, by 0.65 eV on average, and was usually too narrow."}}, "run_times": {"this_property": ["HSE06 single point with band energies (12 atoms, 30 k-points, bands at 5 k-points): 16 s on 16 vCPUs (Intel Xeon).", "r²SCAN+SOC single point with band energies (12 atoms, 63 k-points, with a search for the band edges over many further k-points): 19 s on 16 vCPUs (Intel Xeon).", "Together these used 9.3 vCPU-minutes.", "Of these, the runs added for a study of the band edges with spin–orbit coupling (methods run: r²SCAN+SOC) used 5.1 vCPU-minutes.", "A calculation may also rest on runs that weren't added for it."]}}